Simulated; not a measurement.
{"formula": "ScV2O6", "space_group": "Cm", "property": "band gap", "method": {"name": "HSE06, without phonons or spin–orbit coupling", "program": "dft", "known_error": "In our tests on seven magnetic oxides of Ti or V, HSE06's gap was 0.9 to 2.2 eV wider than the measured one."}, "notes": ["The least direct gap is taken within one spin.", "HSE06's band edges were sought on its k-mesh, at points where the ground state's bands lie at or near their edges, and where its own levels pointed to a narrower gap. So a place that symmetry doesn't fix is usually taken from those bands, and is only rough.", "HSE06 can hold up moments and open a false gap in a compound that is really a metal, as many with one d electron or a mixed valence are.", "Coordinates of k are in the reciprocal axes of the conventional cell.", "The remaining notes are on the crystal's structure and ground state.", "r²SCAN+U can choose the wrong magnetic order, or give one to a crystal that really has none.", "A U can give moments to a compound with one d electron that really has none, as it does the metal SrVO₃, and VO₂, whose ions really pair."], "caution": "The crystal's structure or ground state is in some doubt; see the notes after the results.", "values": {"band_gap_eV": 1.99, "gap_type": "indirect", "valence_top_at": "zone-boundary point k = (0.5, 0.5, 0)", "conduction_bottom_at": "Γ", "least_direct_gap_eV": 2.05, "least_direct_gap_at": "near k = (0, 0.51, 0)", "sizes_of_the_largest_moments_within_atomic_spheres_μB": {"V": 0.7}}, "structure": {"cell": {"a": 10.081, "b": 3.49, "c": 6.942, "beta": 100.02}, "sites": [["Sc", "2a", 0, 0, 0], ["V", "2a", 0.2388, 0, 0.6653], ["V", "2a", 0.7427, 0, 0.3027], ["O", "2a", 0.0961, 0, 0.7479], ["O", "2a", 0.196, 0, 0.3746], ["O", "2a", 0.3691, 0, 0.8595], ["O", "2a", 0.6008, 0, 0.0916], ["O", "2a", 0.7717, 0, 0.5945], ["O", "2a", 0.8867, 0, 0.2185]], "relaxed_in": "r²SCAN+U (U = 1 eV on V)", "starting_structure": "a calculated one from the Alexandria database"}, "ground_state": {"method": "r²SCAN+U", "program": "dft", "energy_above_hull_meV_per_atom": 54, "band_gap_eV": 0.65, "magnetic_order": "ferromagnetic", "kind_of_order_is_decided_in_this_method": false}, "notes_on_the_results": {"notes": ["Both edges belong to the majority spin.", "The remaining notes are on the crystal's structure and ground state.", "The magnetic order is undecided, since the lowest states are too close to rank with confidence."]}, "run_times": {"this_property": ["HSE06 single point with band energies (9 atoms, 60 k-points, bands at 3 k-points, spin-polarised): 2.2 min on 16 vCPUs (AMD EPYC)."]}}